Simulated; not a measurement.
{"formula": "CaSn3", "space_group": "P4mm", "property": "plasma frequency and Fermi velocity", "method": {"name": "r²SCAN", "program": "The DFT code and BoltzTraP2 26.3.1", "known_error": "In our tests on 28 metals, its plasma frequencies missed the measured ones by 13% in the median and were mostly too high, most of all in the magnets Fe and FeSn, at 1.7 and 2.6 times the measured."}, "notes": ["BoltzTraP2 interpolated the bands from 7980 irreducible k-points. The sums over the Fermi surface are at 300 K, without spin–orbit coupling. The plasma frequency is Drude's, unscreened. All electrons are taken to have one mean free path λ, which isn't calculated. Correlations that make electrons heavier are left out.", "The remaining notes are on the crystal's structure and ground state.", "r²SCAN puts grey tin, the reference for Sn, about 0.1 eV per atom too far below white tin, the metal (against the real difference in Mehl et al., arXiv:2010.07168). So a metal's formation energy can be about 0.1 eV too high for each Sn atom, as our fit to measured intermetallics also finds, with a wide scatter. That changes its energy above the hull only where elemental Sn is a competing phase."], "values": {"plasma_frequency_eV": 4.06, "rms_fermi_velocity_1e5_m_per_s": 8.51, "resistivity_times_mean_free_path_1e-16_ohm_m2": 28.0, "lowest_plasma_frequency_eV": 3.4, "highest_plasma_frequency_eV": 4.35, "resistivity_times_mean_free_path_along_best_axis_1e-16_ohm_m2": 24.9, "resistivity_times_mean_free_path_along_worst_axis_1e-16_ohm_m2": 37.4}, "structure": {"cell": {"a": 4.719, "c": 4.838}, "sites": [["Ca", "1a", 0, 0, 0], ["Sn", "1b", 0.5, 0.5, 0.0661], ["Sn", "2c", 0.5, 0, 0.5096]], "relaxed_in": "r²SCAN", "starting_structure": "a calculated one from the Open Quantum Materials Database"}, "ground_state": {"method": "r²SCAN", "program": "dft", "energy_above_hull_meV_per_atom": 49, "magnetic_order": "none"}, "notes_on_the_results": {"notes": ["The plasma frequency is 4.35 eV in the ab plane and 3.40 along c, with a root mean square of 4.06. On their own k-mesh, these sums have 0.23 states per eV and atom at the Fermi level.", "The resistivity times λ is 24.9 × 10⁻¹⁶ Ω m² in the ab plane and 37.4 along c, with a harmonic mean of 28.0."]}, "run_times": {"this_property": ["r²SCAN single point with band energies, 8 runs (4 atoms, 392 k-points): from 17 s (bands at 80 k-points) to 37 s (bands at 320 k-points) on 4 vCPUs (Intel Xeon), summing to 3.9 min.", "r²SCAN single point with band energies, 5 runs (4 atoms, 392 k-points): from 30 s (bands at 1,155 k-points) to 46 s (bands at 2,660 k-points) on 16 vCPUs (Intel Xeon), summing to 3.0 min.", "BoltzTraP2, band interpolation and Boltzmann transport, 5 runs (4 atoms, 3 bands): from 9 s (80 irreducible k-points) to 1.7 min (2,940 irreducible k-points) on 4 vCPUs (AMD EPYC), summing to 2.6 min.", "BoltzTraP2, band interpolation and Boltzmann transport (4 atoms, 3 bands, 7,980 irreducible k-points): 5.6 min on 32 vCPUs (AMD EPYC).", "Together these used 4.2 vCPU-hours."]}}